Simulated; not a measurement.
{"formula": "BaGa2Si2O8", "space_group": "C2/c", "property": "the electronic and static permittivities, Born charges and optical vibrations at Γ", "method": {"name": "the dielectric response, starting from the crystal as relaxed in PBE", "program": "our DFT code", "run_in": "PBE", "as_run": ["Our DFT code calculated the response to a field and the vibrations at Γ by perturbation theory in PBE, for the relaxed crystal."], "by_quantity": ["birefringence: PBE, of the electrons alone, at long wavelengths; in size", "refractive index: PBE, of the electrons alone, at long wavelengths"], "in_general": "Perturbation theory gives the electronic permittivity and, except in most magnets, the Born charges. Where it can't take the ground state's functional, another stands in. Harmonic vibrations give the ions' part. Against measurements, r²SCAN's electronic permittivity was typically 5% off (HSE06's 2%), at worst 31% high or 66% low, and the top frequency 3%. Across 120 crystals, r²SCAN's static permittivity was typically 4% off below 20, and 21% above. Our DFT code gives the electrons' response and force constants. A repeat uses VASP. Our own scripts take slopes where runs give only forces or Berry phases, impose symmetry and sum rules, find the modes, and apply Gonze and Lee's formulas."}, "notes": ["Our DFT code calculated the response to a field and the vibrations at Γ by perturbation theory in PBE, for the relaxed crystal."], "structure": {"cell": {"a": 13.646, "b": 13.397, "c": 8.833, "beta": 100.74}, "sites": [["Ba", "8f", 0.1856, 0.2512, 0.2139], ["Ga", "8f", 0.0761, 0.1247, 0.5351], ["Ga", "8f", 0.13, 0.434, 0.8864], ["Si", "8f", 0.0768, 0.3619, 0.521], ["Si", "8f", 0.1441, 0.0717, 0.9055], ["O", "8f", 0.0445, 0.3672, 0.9923], ["O", "8f", 0.0608, 0.1207, 0.9964], ["O", "8f", 0.1077, 0.25, 0.4671], ["O", "8f", 0.1163, 0.4308, 0.3905], ["O", "8f", 0.1336, 0.0494, 0.3999], ["O", "8f", 0.1379, 0.3823, 0.6958], ["O", "8f", 0.1441, 0.1192, 0.7349], ["O", "8f", 0.2497, 0.1169, 0.0049]], "relaxed_in": "PBE", "starting_structure": "a measured one from the Crystallography Open Database"}, "values": {"electronic_permittivity": 2.84, "static_permittivity": 8.6, "refractive_index": 1.686, "birefringence": 0.014, "lowest_optical_vibration_at_Γ_in_cm⁻¹": 44, "highest_vibration_at_Γ_without_the_longitudinal_shift_in_cm⁻¹": 1027, "highest_vibration_at_Γ_with_the_longitudinal_shift_in_cm⁻¹": 1045}, "notes_on_the_results": {"notes": ["Electronic permittivity ε∞, with the ions held: 2.85 along b, and from 2.82 to 2.86 in the plane of a and c, with a mean of 2.84. Well below the gap and above the vibrations, the mean gives a refractive index of 1.686, and the birefringence is 0.014.", "Born charges in e, as means over directions, with their range over an element's sites: Ba +2.72, Ga +2.77 to +2.79, Si +3.07 to +3.12, O −1.92 to −1.70.", "Static permittivity, with the ions free and the cell held: 8.48 along b, and from 6.85 to 10.6 in the plane of a and c, with a mean of 8.64. Of the 5.80 that the ions add to the mean, 1.29 comes from the vibration at 63 cm⁻¹ (kinetic energy 60% Ba, 22% O and 12% Ga). The lowest vibration that adds 0.1 or more is at 44 cm⁻¹ (61% Ba, 20% O and 13% Ga), and adds 0.21. The polar vibrations' mean frequency, weighted by what each adds and taken over inverse squares, is 93 cm⁻¹.", "Optical vibrations at Γ, without the longitudinal shift, run from 44 to 1027 cm⁻¹, and number 153. The lowest one's kinetic energy is 61% Ba, 20% O and 13% Ga, and the highest one's 67% O and 33% Si. With the field that a long polar wave brings, the highest frequency in any direction is 1045 cm⁻¹."]}, "run_times": {"this_calculation": ["Our DFT code, PBE DFPT Γ-point phonons, permittivity and Born charges with their ground state (52 atoms, 12 k-points, 16-point k-mesh for the field's response in a reduced basis): 20 min on 16 vCPUs (AMD EPYC)."]}}